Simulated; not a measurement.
{"formula": "Cs4Na2BiAs", "space_group": "P-6m2", "property": "orbital make-up of the electronic states", "method": {"name": "r²SCAN+rVV10, with Löwdin's projections of the states", "program": "our DFT code", "known_error": "In our tests on 61 crystals, our DFT code and VASP agreed within 0.05 eV on a centre and 1 point on a share nine times in ten, but another choice of orbitals often changes a share by 10 to 60% of itself, and typically moves a centre by 0.1 eV, or by 0.3 for an early metal's d and 0.7 for a metal's p."}, "notes": ["Our DFT code projects the states on free atoms' orbitals, made orthogonal by Löwdin's method, and our own script averages over energy, so counts and shares are approximate.", "A shell's centre is the mean energy of the middle 80% of its filled states, over all its element's atoms, and its marks are the means around their 10% and 90% points. Its count includes its share of the bonds, so a formally empty shell has one too.", "Energies are from the valence-band top, and states are counted down to −17 eV. A shell may have gaps between its marks, so its centre is a mean and needn't be a level. Weight in a distant band can pull a mark far out, and the centre too.", "The shares of the highest filled and the lowest empty state are means over any states that are degenerate with them. Those within 0.3 eV can differ, since a flatter band nearby can outweigh that state.", "The empty d shell of Cs isn't projected on, so the other atoms' shares take in part of that weight.", "These states are calculated without spin–orbit coupling, which would split Bi 6p and Cs 5p, and could mix or swap the make-up of the band edges.", "The remaining notes are on the crystal's structure and ground state.", "The ground state's two gaps alone don't show whether spin–orbit coupling has inverted the bands.", "Without spin–orbit coupling, the gap in r²SCAN+rVV10 of a compound of Pb, Bi or Po can be far wider than the real one, as it is in PbTe and Bi₂Te₃.", "With spin–orbit coupling a gap in r²SCAN+rVV10 is usually too narrow, unless the bands are inverted, so it needn't be nearer the real one than the gap without."], "caution": "Some of these results are doubtful; see the notes after them.", "structure": {"cell": {"a": 5.662, "c": 12.277}, "sites": [["Cs", "2g", 0, 0, 0.3445], ["Cs", "2h", "1/3", "2/3", 0.172], ["Na", "1e", "2/3", "1/3", 0], ["Na", "1f", "2/3", "1/3", 0.5], ["Bi", "1a", 0, 0, 0], ["As", "1d", "1/3", "2/3", 0.5]], "relaxed_in": "r²SCAN+rVV10", "starting_structure": "a calculated one from the Open Quantum Materials Database"}, "values": {"filled_shells": {"Cs 5p": {"electrons_per_atom": 6.0, "centre_eV": -9.68, "lower_mark_eV": -10.2, "upper_mark_eV": -9.1}, "Bi 6s": {"electrons_per_atom": 1.8, "centre_eV": -8.94, "lower_mark_eV": -10.1, "upper_mark_eV": -8.7}, "Bi 6p": {"electrons_per_atom": 4.7, "centre_eV": -0.37, "lower_mark_eV": -1.0, "upper_mark_eV": -0.1}, "As 4s": {"electrons_per_atom": 1.8, "centre_eV": -8.4, "lower_mark_eV": -9.5, "upper_mark_eV": -8.3}, "As 4p": {"electrons_per_atom": 4.7, "centre_eV": -0.42, "lower_mark_eV": -0.9, "upper_mark_eV": -0.1}}, "shares_within_0.3_eV_of_the_valence_band_top_percent": {"Bi 6p": 50, "As 4p": 38, "the rest": 12}, "shares_within_0.3_eV_of_the_conduction_band_bottom_percent": {"As 4s": 8, "Bi 6s": 7, "Bi 6p": 6, "As 4p": 5, "the rest": 73}, "shares_of_the_highest_filled_state_percent": {"Bi 6p": 77, "As 4p": 17, "the rest": 7}, "shares_of_the_lowest_empty_state_percent": {"As 4s": 10, "Bi 6s": 9, "the rest": 82}}, "ground_state": {"method": "r²SCAN+rVV10", "program": "our DFT code", "energy_above_hull_meV_per_atom": 28, "magnetic_order": "none"}, "notes_on_the_results": {"notes": ["The highest energy at which Cs 5p holds most of the states is −9.11 eV, and the next band begins 0.25 eV above that.", "The rest of the states lies in shells that aren't named, such as most elements' outer s, or in no orbital, as between the atoms. At the conduction-band bottom it is so large that the named shells are a poor description. Most metals' empty p shells aren't projected on, so their neighbours' counts and shares take in part of that weight."]}, "run_times": {"this_property": ["Our DFT code, r²SCAN+rVV10 single point with density of states (8 atoms, 108 k-points, 720-point k-mesh for the density of states): 30 s on 16 vCPUs (Intel Xeon)."]}}